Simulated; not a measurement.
{"formula": "MgMn2F6", "space_group": "P4_2/mnm", "property": "magnetic ordering temperature, exchange couplings and magnons", "method": {"name": "r²SCAN+U (U = 1.7 eV on Mn) fit to collinear orders' energies, with a classical Monte Carlo", "program": "The DFT code and UppASD 6.0.2", "known_error": "On oxides and fluorides with a U it was mostly too low, and came within a quarter of the measured ordering temperature for 7 of 9 in our first test but only 1 of 11 in a second, where it gave 0.1 to 2 times the measured one, and it was far too high for a ferromagnetic iodide."}, "notes": ["These values belong to the calculated collinear order, which may well not be the real one, and another order would have others.", "The couplings are from the energies of collinear orders, with the relaxed crystal held. 18 runs were made, in cells of up to 36 atoms. The k-meshes have 24 to 75 points.", "The magnons are from linear spin-wave theory without anisotropy.", "The Curie–Weiss temperature is much rougher than an ordering temperature, and can have the wrong sign where couplings compete.", "A coupling's neighbours are the number of such pairs that an atom of its first site has, on average.", "With the same couplings, quantum spins S would have mean-field and Curie–Weiss temperatures (S + 1)/S times as large as these classical ones.", "With a U the couplings and magnons may still be too strong. Classical spins order too low, which can hide that in the temperature.", "The remaining notes are on the crystal's structure and ground state.", "In our tests on five chlorides and bromides, the gap in r²SCAN with a U was up to 1.5 eV too narrow. We have tested no fluoride, whose gap may be several eV too narrow.", "r²SCAN+U can choose the wrong magnetic order, or give one to a crystal that really has none."], "structure": {"cell": {"a": 4.803, "c": 9.665}, "sites": [["Mg", "2a", 0, 0, 0], ["Mn", "4e", 0, 0, 0.3338], ["F", "4f", 0.2934, 0.2934, 0], ["F", "8j", 0.3091, 0.3091, 0.3423]], "relaxed_in": "r²SCAN+U (U = 1.7 eV on Mn)", "starting_structure": "a guess, made by putting other elements into another crystal's structure, and relaxing or resizing it with learned potentials"}, "values": {"neel_temperature_K": 16, "mean_field_temperature_K": 30, "curie_weiss_temperature_K": -27, "model_keeps_the_order": true, "magnon_bandwidth_meV": 3.5, "fastest_magnon_speed_km_per_s": 0.99, "slowest_magnon_speed_km_per_s": 0.33, "mean_spins_with_what_they_induce_μB": {"Mn": 5.0}, "chief_couplings": [{"pair": "Mn–Mn", "distance_Å": 3.21, "neighbours": 1, "spins": "parallel", "J_meV": 0.75}, {"pair": "Mn–Mn", "distance_Å": 3.76, "neighbours": 4, "spins": "opposed", "J_meV": -1.89}, {"pair": "Mn–Mn", "distance_Å": 4.8, "neighbours": 4, "spins": "parallel", "J_meV": 0.01}, {"pair": "Mn–Mn", "distance_Å": 5.78, "neighbours": 4, "spins": "parallel", "J_meV": -0.04}, {"pair": "Mn–Mn", "distance_Å": 5.91, "neighbours": 8, "spins": "opposed", "J_meV": 0.04}, {"pair": "Mn–Mn", "distance_Å": 6.45, "neighbours": 1, "spins": "parallel", "J_meV": -0.07}, {"pair": "Mn–Mn", "distance_Å": 6.79, "neighbours": 2, "spins": "parallel", "J_meV": -0.08}]}, "ground_state": {"method": "r²SCAN+U", "program": "dft", "energy_above_hull_meV_per_atom": 6, "magnetic_order": "antiferromagnetic"}, "notes_on_the_results": {"notes": ["They are fitted to E = −Σ J e·e over pairs of unit vectors, so a positive J favours parallel spins. There are 8 couplings, out to 6.8 Å, which take in those of longer bonds. The fit misses the energies by 0.01 meV per spin, where those energies span 8.1 meV per spin.", "All of one atom's couplings add up to: Mn +7.67 meV. In such a sum each counts as positive where it favours this order. In the model, parallel spins lie 7.3 meV per spin above this order, with the structure held.", "In the model this order is stable against every small turn, so no spiral, canting or other order lies lower."]}, "run_times": {"this_property": ["r²SCAN+U single point, 11 runs (spin-polarised): from 11 s (18 atoms, 75 k-points) to 45 s (36 atoms, 24 k-points) on 4 vCPUs (AMD EPYC), summing to 5.1 min.", "r²SCAN+U single point, 7 runs (36 atoms, spin-polarised): from 9 s (24 k-points) to 15 s (32 k-points) on 16 vCPUs (AMD EPYC), summing to 78 s.", "UppASD, classical Heisenberg Monte Carlo temperature scan with the model's ground state and spin waves (4 spins and 48 couplings per cell, supercells of some thousands of spins): 56 s on 16 vCPUs (AMD EPYC).", "Together these used 56 vCPU-minutes."]}}